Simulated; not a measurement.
{"series": "The residual resistivity of Rh (fcc) with Nb on sites of Rh", "what_changes": "their number", "about": "These values are gathered from the members' own records, and the series may have further members that aren't given here. A pair of members is compared in the methods that have both. The methods disagree on it if two put it in opposite orders, each by more than any stated margin, and it's otherwise too close to tell if one is within that margin. Signs are counted likewise. A percentage is null where the mean size is within the margin. Agreement between methods doesn't show that they're right.", "quantities": [{"quantity": "the residual resistivity, in µΩ·cm", "methods_and_checks": ["The Kubo–Greenwood formula on plane-wave DFT in VASP, with our own extrapolation from an added scattering rate η to none, in three random supercells of about 200 sites, with their atoms at rest after relaxations by a learned potential and then PBEsol. The cells' scatter leaves a value unsure by several per cent or more, in all the methods alike, so close members' order is unsure. We didn't calculate whether a crystal would hold so much disorder. We compared about 680 of our results with about 3 defects for each 100 sites, in PBEsol, with the dilute limit by another method and program, which they needn't match exactly. In hosts with ample carriers, about 530 defects with no spin gave a median of 0.99 times that limit, with four fifths between 0.78 and 1.22 times, and all between 0.3 and 2.5. Another 70 weak scatterers, whose limit is under 5 µΩ·cm, gave 0.8 to 2.3 times, and 34 that were run with spin 0.2 to 1.9. In semimetals and other hosts with few carriers, 46 gave 0.1 to 3.3 times. That leaves out the cases that we call unresolved and ten whose guests lay in another place, and no larger amount was compared. The functionals share these errors, so their spread is no bound on them. This method narrowly passed its lab check on crystals. r²SCAN (or PBEsol, for three with moments) was off by a factor of 1.32 on average, where our limit for passing is 1.35, against the measured residual resistivities of 21 crystals with 2 to 26% of vacancies or solutes. It gave 0.6 to 1.3 times the measured value, but 3.5 times for one nitride whose perfect crystal is unstable. It put in the right order all ten pairs that differ only in amount, and whose measured values differ by over 20%. None had interstitials or exchanged atoms, and none was of NiAl, TiN, Ru, Mo, Rh or Ir."], "members": [{"member": "2.9 for each 100 of all its sites", "r²SCAN": 7.6, "PBEsol": 7.4, "LDA": 7.4}, {"member": "5.8 for each 100 of all its sites", "r²SCAN": 15.1, "PBEsol": 14.7, "LDA": 14.6}, {"member": "12.0 for each 100 of all its sites", "r²SCAN": 33.4, "PBEsol": 32.3, "LDA": 32.0}], "agreement": {"margin": 2.0, "all methods": {"on_each_member's_sign": {"agree": 3, "disagree": 0}, "on_each_pair's_order": {"agree": 3, "disagree": 0}}, "PBEsol against r²SCAN": {"on_each_member's_sign": {"agree": 3, "disagree": 0}, "on_each_pair's_order": {"agree": 3, "disagree": 0}, "mean_difference": -0.567, "mean_absolute_difference_as_percent_of_the_mean_size": 3.0, "mean_absolute_difference_in_changes_between_members_as_percent_of_their_mean_size": 3.5}, "LDA against r²SCAN": {"on_each_member's_sign": {"agree": 3, "disagree": 0}, "on_each_pair's_order": {"agree": 3, "disagree": 0}, "mean_difference": -0.7, "mean_absolute_difference_as_percent_of_the_mean_size": 3.7, "mean_absolute_difference_in_changes_between_members_as_percent_of_their_mean_size": 4.7}}}]}